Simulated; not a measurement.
{"formula": "SrReO4Cl", "space_group": "C2/m", "property": "orbital make-up of the electronic states", "method": {"name": "r²SCAN, with Löwdin's projections of the states", "program": "our DFT code", "known_error": "In our tests on 61 crystals, our DFT code and VASP agreed within 0.05 eV on a centre and 1 point on a share nine times in ten, but another choice of orbitals often changes a share by 10 to 60% of itself, and typically moves a centre by 0.1 eV, or by 0.3 for an early metal's d and 0.7 for a metal's p."}, "notes": ["Our DFT code projects the states on free atoms' orbitals, made orthogonal by Löwdin's method, and our own script averages over energy, so counts and shares are approximate.", "A shell's centre is the mean energy of the middle 80% of its filled states, over all its element's atoms, and its marks are the means around their 10% and 90% points. Its count includes its share of the bonds, so a formally empty shell has one too.", "What a shell has below the lowest energy that is counted, as in the 2s bands of N, O and F, is left out, so its count can be short.", "Energies are from the valence-band top, and states are counted down to −12 eV. A shell may have gaps between its marks, so its centre is a mean and needn't be a level. Weight in a distant band can pull a mark far out, and the centre too.", "The shares of the highest filled and the lowest empty state are means over any states that are degenerate with them. Those within 0.3 eV can differ, since a flatter band nearby can outweigh that state.", "The rest of the states lies in shells that aren't named, such as most elements' outer s, or in no orbital, as between the atoms. Most metals' empty p shells aren't projected on, so their neighbours' counts and shares take in part of that weight.", "The empty d shell of Sr is projected on for the shares, and not for the counts.", "The d shell of Sr is wide enough to take in part of the neighbours' states, so its weight in the filled states can be too high.", "These states are calculated without spin–orbit coupling, which would split Re 5d.", "The remaining notes are on the crystal's structure and ground state.", "The gap in r²SCAN is typically 20 to 30% too narrow, by our tests."], "caution": "The crystal's structure or ground state is in some doubt; see the notes after the results.", "values": {"filled_shells": {"Re 5d": {"electrons_per_atom": 3.8, "centre_eV": -5.89, "lower_mark_eV": -6.3, "upper_mark_eV": -5.6}, "O 2p": {"electrons_per_atom": 4.7, "centre_eV": -3.74, "lower_mark_eV": -6.0, "upper_mark_eV": -2.2}, "Cl 3p": {"electrons_per_atom": 5.8, "centre_eV": -0.67, "lower_mark_eV": -1.2, "upper_mark_eV": -0.2}}, "shares_within_0.3_eV_of_the_valence_band_top_percent": {"Cl 3p": 95, "Sr 4d": 3, "O 2p": 1, "the rest": 2}, "shares_within_0.3_eV_of_the_conduction_band_bottom_percent": {"Re 5d": 49, "O 2p": 42, "Sr 4d": 5, "Cl 3p": 1, "the rest": 4}, "shares_of_the_highest_filled_state_percent": {"Cl 3p": 96, "Sr 4d": 3, "the rest": 1}, "shares_of_the_lowest_empty_state_percent": {"Re 5d": 48, "O 2p": 36, "Sr 4d": 11, "Cl 3p": 3, "the rest": 2}}, "structure": {"cell": {"a": 10.59, "b": 7.813, "c": 7.271, "beta": 105.71}, "sites": [["Sr", "4i", 0.2109, 0, 0.1275], ["Re", "4i", 0.3653, 0, 0.7402], ["O", "4i", 0.3008, 0, 0.4965], ["O", "4i", 0.466, 0, 0.2077], ["O", "8j", 0.185, 0.3219, 0.156], ["Cl", "4i", 0.0256, 0, 0.7604]], "relaxed_in": "r²SCAN", "starting_structure": "a calculated one, made by putting other elements into a structure from the Materials Project or the Crystallography Open Database and relaxing it with the learned potential PET-OMat"}, "ground_state": {"method": "r²SCAN", "program": "our DFT code", "energy_above_hull_meV_per_atom": 40, "magnetic_order": "none"}, "notes_on_the_results": {"notes": ["The remaining notes are on the crystal's structure and ground state.", "The crystal lies 40 meV per atom above another structure of this formula, one built by analogy with a form of PbReO₄Cl, in space group Pmn2_1."]}, "run_times": {"this_property": ["Our DFT code, r²SCAN single point with density of states, 2 runs (14 atoms, 4×4×4 k-mesh, 648-point k-mesh for the density of states): 31 to 35 s each on 16 vCPUs (Intel Xeon).", "Of these, the runs added for the analysis of the shells (methods run: r²SCAN) used 8.3 vCPU-minutes.", "Of these, the runs added for the analysis of the band edges (methods run: r²SCAN) used 9.3 vCPU-minutes.", "A calculation may also rest on runs that weren't added for it."]}}